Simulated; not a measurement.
{"formula": "Ba6GaSi2", "space_group": "Immm", "property": "electric field gradients and quadrupole couplings", "method": {"name": "r²SCAN", "program": "dft", "known_error": "In our tests on 74 crystals, none a known magnet or with a U, 83 quadrupole couplings lay typically 10% from the measured ones, but small ones can be far off, and in four salts with nearly degenerate d orbitals Fe's Mössbauer splittings were mostly 1.6 to 3 times too large."}, "notes": ["The gradients are those of the magnetic state, whose order, uneven filling of the orbitals or slight distortion can give a site a gradient or an asymmetry that the structure's symmetry forbids. An NQR line leaves out the hyperfine field of that order, which would split it."], "caution": "Some of these results are doubtful; see the notes after them.", "structure": {"cell": {"a": 11.145, "b": 11.412, "c": 11.734}, "sites": [["Ba", "8l", 0, 0.2011, 0.2288], ["Ba", "8m", 0.3031, 0, 0.3254], ["Ba", "8n", 0.2844, 0.1772, 0], ["Ga", "2a", 0, 0, 0], ["Ga", "2c", 0.5, 0.5, 0], ["Si", "4g", 0, 0.3864, 0], ["Si", "4j", 0.5, 0, 0.1044]], "relaxed_in": "r²SCAN", "starting_structure": "a calculated one from the Alexandria database"}, "values": {"sites": null}, "ground_state": {"method": "r²SCAN", "program": "dft", "energy_above_hull_meV_per_atom": 70, "magnetic_order": "antiferromagnetic"}, "notes_on_the_results": {"notes": ["The gradients are for atoms at rest. Vzz is the tensor's principal value of largest size, in 10²¹ V/m², and η its asymmetry. C_Q is the size of eQVzz/h, for ⁶⁹Ga, which has spin 3/2 and Q = +171 mb (Stone, IAEA, INDC(NDS)-0833, 2021). A site's number counts its element's sites in the structure's order. None is given as a value, since a gradient at Ga didn't settle.", "At Ga1, Vzz = +4.13 along b and η = 0.17, so ⁶⁹Ga has C_Q = 17.1 MHz and its NQR line at 8.58 MHz. A coarser mesh of k-points changes it by 22%.", "The gradient at Ga2 didn't settle, since its Vzz of about +5.75 changes by 1.70 on a coarser mesh of k-points.", "By Löwdin's projections, Ga1's p orbital along the axis of Vzz holds 0.64 electrons, and the two across it 0.85 each on average. These counts move charge from anions to cations, so they compare only between sites with like neighbours, and to about 0.03 electron. In our tests such counts followed large changes of a gradient, but not always those of about 10%.", "Vzz at other sites: Ba1 +11.7 to +12.3, Ba2 +6.03 to +8.05, Ba3 −12.1, Si1 +4.26, Si2 −1.91 to −1.85. Vzz at Ba2 is unsure, since it changes much with the k-points.", "At another element's site that isn't called unsure, a coarser mesh of k-points may change the gradient by up to a quarter, or by 0.04 × 10²¹ V/m² where it is small.", "The remaining notes are on the crystal's structure and ground state.", "DFT often gives a metal weak moments that the real one lacks, so this one's may not be real.", "In its magnetic order, a distortion strains the crystal by up to 0.3% and shifts atoms by up to 0.05 Å, which is averaged out in the structure that is given."]}, "run_times": {"this_property": ["r²SCAN single point with electric field gradients, 2 runs (36 atoms, spin-polarised): 16 min (48 k-points) and 21 min (96 k-points) on 16 vCPUs (AMD EPYC).", "r²SCAN single point, with its SCF unconverged (36 atoms, 60 k-points, spin-polarised): 20 min on 16 vCPUs (AMD EPYC).", "r²SCAN single point (36 atoms, 60 k-points, spin-polarised): 29 min on 32 vCPUs (Intel Xeon).", "Together these used 30 vCPU-hours."]}}